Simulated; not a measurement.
{"formula": "Hf3Zr3In2", "space_group": "Pmmm", "property": "surface energy and work function", "of": {"face": "(1 0 0)", "terminations": ["Hf2In2, with HfZr3 at 2.21 Å beneath it as cut", "HfZr3, with Hf2In2 at 2.21 Å beneath it as cut"]}, "method": {"name": "r²SCAN on a slab", "program": "dft", "known_error": "In our r²SCAN tests, work functions were 0.2 eV too low on average and up to 0.7 (37 faces of 16 crystals), and five elements' mean surface energies within 21% of measurement; compounds' are untested."}, "notes": ["The surface stress is rough: in our test on one face of a metal, it went from 0.8 to 1.9 N/m with the mesh and the thickness.", "The cut breaks 15.2 Hf–Zr (3.13 to 3.15 Å), 15.2 Zr–In (3.14 to 3.15 Å), 5.1 Hf–Hf (3.14 Å) and 5.1 Hf–In (3.13 Å) bonds per nm², for the two new faces together.", "The slab's two sides differ, so its energy and stress are their means, and any pair of numbers is in the order of the terminations.", "The slab is bare and stoichiometric. A learned potential (PET-OMat) chose its cut and starting positions, from which r²SCAN relaxed it, with its middle held. A reconstruction may have been missed, and no other thickness was tried.", "The values leave out spin–orbit coupling."], "structure": {"cell": {"a": 4.43, "b": 4.442, "c": 8.904}, "sites": [["Hf", "1a", 0, 0, 0], ["Hf", "1c", 0, 0, 0.5], ["Hf", "1f", 0.5, 0.5, 0], ["Zr", "1h", 0.5, 0.5, 0.5], ["Zr", "2s", 0.5, 0, 0.2484], ["In", "2r", 0, 0.5, 0.249]], "relaxed_in": "r²SCAN", "starting_structure": "a calculated one from the Alexandria database", "slab": {"atoms": 24, "thickness_A": 13.3, "surface_cell": {"a": 4.44, "b": 8.9, "gamma": 90.0}}}, "values": {"mean_surface_energy_J_per_m2": 1.8, "work_function_eV": [3.87, 3.97], "mean_tensile_surface_stress_averaged_over_directions_N_per_m": 2.3, "outer_atoms_move_out_from_slab_middle_A": [{"Hf": -0.08, "In": 0.04}, {"Hf": -0.08, "Zr": -0.04}]}, "ground_state": {"method": "r²SCAN", "program": "dft", "energy_above_hull_meV_per_atom": 6, "magnetic_order": "none"}, "run_times": {"this_property": ["The learned potential PET-OMat, first guess at the structure, which DFT may not use (8 atoms): 11 s on 4 vCPUs (Intel Xeon).", "The learned potential PET-OMat, screening and relaxations of candidate slabs, 4 runs (at most 112 atoms): from 20 s (1 face) to 2.0 min (12 faces) on 16 vCPUs (AMD EPYC), summing to 3.2 min.", "r²SCAN relaxation in a fixed cell, 4 runs (cell with vacuum, 4 steps): from 35 s (24 atoms, 45 k-points) to 52 s (16 atoms, 81 k-points) on 16 vCPUs, summing to 2.7 min.", "r²SCAN single point, 7 runs: from 13 s (8 atoms, 1,365 k-points) to 83 s (24 atoms, 91 k-points, cell with vacuum) on 16 vCPUs, summing to 4.6 min.", "Together these used 2.8 vCPU-hours.", "These runs were for 4 cuts of its faces together."]}}